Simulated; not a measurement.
{"reaction": "BH3(AsH3) → BH3 + AsH3", "what": "Loss of AsH3 from (arsine)trihydridoboron as a neutral molecule, in the gas", "ligands": {"AsH3": "arsine"}, "about": "Each species is calculated as one uncharged molecule in vacuum, in its lowest form found, whatever its form in a real solid, liquid or vapour. Molecules are chosen to fill series, and some have never been made.", "series": ["Loss of AsH3 from MH3(AsH3) as a neutral molecule, in the gas", "Loss of L from BH3L as a neutral molecule, in the gas", "Loss of AsH3 from B(AsH3)Z3 as a neutral molecule, in the gas"], "method": {"program": "The DFT code, in Gaussian basis sets, with all electrons and scalar relativity (X2C).", "structures": "Shapes, conformers and spins were searched with the learned potential OrbMol-v2. The lowest few of each spin were then relaxed in PBE0-D3(BJ), which also gave the harmonic vibrations. That used x2c-TZVPPall on C and H, and the energies' basis on other atoms.", "energies": "Single points on those structures, each with a search for lower electronic states, in x2c-TZVPPall (quadruple zeta from K on) with added diffuse functions, and with no counterpoise correction. Open shells are unrestricted, and so is a singlet where that lowers it. Each species has the spin that is lowest in ωB97M-V, which is the main method. ωB97M(2) is a double hybrid.", "CCSD(T)": "On restricted Hartree–Fock orbitals, in x2c-TZVPPall, plus MP2's change on going to x2c-QZVPPall with added diffuse functions. Hf to Hg instead have cc-pwCVTZ-PP and cc-pwCVQZ-PP, with core potentials. The valence is correlated, with any shells just under it, and the rest is frozen. It isn't extrapolated to a complete basis.", "thermal_terms": "An ideal gas at 1 bar, of rigid rotors with PBE0-D3(BJ)'s unscaled harmonic vibrations. The entropy of modes under about 100 cm⁻¹ is damped by Grimme's formula. Only one conformer counts, so entropies and free energies of floppy molecules are rough. All the methods share these terms, and the spin–orbit shift.", "charges_and_bond_orders": "Intrinsic charges and spin populations come from the DFT code's own form of intrinsic atomic orbitals, and bond orders are Wiberg–Mayer indices in similar orbitals.", "spin_orbit_coupling": "Only degenerate radicals' first-order lowering is counted, from their PBE0 orbitals, or for a free atom from the DFT code's built-in PBE atom."}, "check_against_measurements": "On 25 measured binding enthalpies of neutral ligands (mostly CO on transition metals, and amines and ethers on group 13), ωB97M-V is off by a mean of 13 kJ/mol (12%), and misses the marks that were set beforehand. Its changes between like molecules are 52% off, and 23 of the 27 clear ones have the right sign. The other methods' mean errors are PBE0-D3(BJ) 14% (a miss), r²SCAN-D4 17% (a miss), ωB97M(2) 27% (a miss), CCSD(T) 9.9% on 18. CCSD(T)'s leaves out 2 cases with a free Cu atom or opposed spins, withheld by a rule made after this check showed that such values can be far off.", "check_of_the_search": "Of 139 random reactions that were searched again, with 2.5 times the effort and other random starts, 0 of 263 species and 2 of 32 saddles came out over 4 kJ/mol lower. The largest fall in a barrier was 41 kJ/mol (13%). The reaction enthalpies moved by a mean of 0.1 kJ/mol (0.04%). That leaves out 1 whose repeat hadn't ended.", "products_less_reactants": {"enthalpy_at_298_K_kJ_per_mol": {"ωB97M-V": 62.9, "PBE0-D3(BJ)": 84.1, "r²SCAN-D4": 78.2, "ωB97M(2)": 65.0, "CCSD(T)": 60.1}, "agreement": "The 5 values agree on its sign. They span 24 kJ/mol, or 38% of ωB97M-V's.", "its_parts_kJ_per_mol": {"ωB97M-V electronic energy": 73.0, "spin–orbit shift": 0.0, "PBE0-D3(BJ) zero-point energy": -15.3, "heating to 298 K": 5.2}, "PBE0-D3(BJ)_entropy_at_298_K_J_per_mol_K": 136, "ωB97M-V_Gibbs_energy_at_1_bar_kJ_per_mol": {"298 K": 22, "500 K": -5, "700 K": -31}, "D3(BJ)_dispersion's_part_of_PBE0's_value_kJ_per_mol": 5.7}, "the_broken_bond_in_PBE0-D3(BJ)": {"ligand": "AsH3", "distances_Å": {"B–As": 2.051}, "bond_order": 0.9, "relaxed_force_constant_N_per_m": 123, "ligand's_intrinsic_charge_e": 0.55, "ligand's_Bader_charge_e": 0.16, "electronic_energy_to_part_the_unrelaxed_fragments_kJ_per_mol": 138, "their_relaxation_afterwards_kJ_per_mol": {"the rest": -37, "the ligand": -8}}, "ceilings_on_the_rate": {"method": "A rough ceiling, as no path was searched: the equilibrium constant, times the rate at which the two products would rejoin if every collision of hard spheres 5 Å across did so, and at most kT/h. A barrier to rejoining, a change of spin or the need to line up makes the real rate lower, perhaps by powers of ten. It's the forward rate alone, in the high-pressure limit, so a small molecule at a reactor's pressure can be far slower, and a surface far faster. The rates aren't checked against measurements, and an error of 10 kJ/mol changes one 8-fold at 300 °C. The methods share their entropies, whose error can be tenfold too, and isn't in the spread.", "200 °C": {"log10_of_the_rate_per_s": {"ωB97M-V": 10.2, "PBE0-D3(BJ)": 7.9, "r²SCAN-D4": 8.5, "ωB97M(2)": 10.0, "CCSD(T)": 10.5}, "spread_across_methods_in_powers_of_ten": 2.6, "in_ωB97M-V": {"set_by": "the products' parting", "ΔH_kJ_per_mol": 62, "log10_of_the_prefactor_of_exp(−ΔH/RT)_per_s": 17.1}}, "300 °C": {"log10_of_the_rate_per_s": {"ωB97M-V": 11.3, "PBE0-D3(BJ)": 9.4, "r²SCAN-D4": 10.0, "ωB97M(2)": 11.2, "CCSD(T)": 11.6}, "spread_across_methods_in_powers_of_ten": 2.2, "in_ωB97M-V": {"set_by": "the products' parting", "ΔH_kJ_per_mol": 61, "log10_of_the_prefactor_of_exp(−ΔH/RT)_per_s": 16.9}}, "400 °C": {"log10_of_the_rate_per_s": {"ωB97M-V": 12.1, "PBE0-D3(BJ)": 10.5, "r²SCAN-D4": 11.0, "ωB97M(2)": 12.0, "CCSD(T)": 12.4}, "spread_across_methods_in_powers_of_ten": 1.9, "in_ωB97M-V": {"set_by": "the products' parting", "ΔH_kJ_per_mol": 60, "log10_of_the_prefactor_of_exp(−ΔH/RT)_per_s": 16.8}}}, "species": [{"species": "BH3(AsH3)", "name": "(arsine)trihydridoboron", "formula": "H6AsB", "spin": "singlet", "starts_relaxed": {"by the learned potential": 32, "by DFT, until clearly higher": 3}, "in_PBE0-D3(BJ)": {"bonds_to_the_centre": [{"ligand": "H", "count": 3, "distances_Å": {"B–H": 1.206}, "bond_order": 0.97, "relaxed_force_constant_N_per_m": 344, "ligand's_intrinsic_charge_e": 0.03}, {"ligand": "AsH3", "count": 1, "distances_Å": {"B–As": 2.051}, "bond_order": 0.9, "relaxed_force_constant_N_per_m": 123, "ligand's_intrinsic_charge_e": 0.55}], "angles_degrees": {"As–B–H": [102], "H–B–H": [116]}, "centre's_charge_e": {"intrinsic": -0.63, "Bader": 1.67}, "dipole_moment_D": 3.76, "highest_filled_level_eV": -8.67, "orbital_gap_eV": 7.98, "zero_point_energy_kJ_per_mol": 141.3, "entropy_at_298_K_J_per_mol_K": 275, "strongest_harmonic_infrared_bands_[cm⁻¹,km/mol]": [[910, 172], [1072, 98], [2272, 88], [2287, 78], [2562, 211]], "atoms_Å": "B 0.000 0.000 0.000; H 0.052 -1.152 -0.353; H -0.500 0.763 -0.788; H 0.975 0.413 0.577; As -1.402 -0.062 1.496; H -1.761 1.211 2.208; H -2.790 -0.536 1.170; H -1.147 -0.927 2.698"}}, {"species": "BH3", "name": "borane", "formula": "H3B", "spin": "singlet", "starts_relaxed": {"by the learned potential": 16, "by DFT, until clearly higher": 3}, "in_PBE0-D3(BJ)": {"bonds_to_the_centre": [{"ligand": "H", "count": 3, "distances_Å": {"B–H": 1.193}, "bond_order": 1.0, "relaxed_force_constant_N_per_m": 381, "ligand's_intrinsic_charge_e": 0.03}], "angles_degrees": {"H–B–H": [120]}, "centre's_charge_e": {"intrinsic": -0.08, "Bader": 1.89}, "dipole_moment_D": 0.0, "highest_filled_level_eV": -9.92, "orbital_gap_eV": 7.94, "zero_point_energy_kJ_per_mol": 68.6, "entropy_at_298_K_J_per_mol_K": 188, "strongest_harmonic_infrared_bands_[cm⁻¹,km/mol]": [[1148, 78], [1192, 23], [2695, 246]], "atoms_Å": "B 0.000 0.000 0.000; H 0.316 -0.720 -0.897; H -0.012 1.182 -0.160; H -0.305 -0.462 1.056"}}, {"species": "AsH3", "name": "arsine", "formula": "H3As", "smiles": "[AsH3]", "spin": "singlet"}], "run_times": ["search over shapes, conformers and spins, with the learned potential OrbMol-v2, 3 runs (4 to 8 atoms): 13 to 44 s each on 4 vCPUs (AMD EPYC, Intel Xeon).", "PBE0-D3(BJ) relaxations and vibrations, in the DFT code, 3 runs (4 to 8 atoms): 7 to 109 s each on 4 vCPUs (AMD EPYC).", "single points in four functionals, with PBE0's charges and bond orders, in the DFT code, 3 runs (4 to 8 atoms): 11 to 36 s each on 4 vCPUs (AMD EPYC).", "CCSD(T) in a triple-zeta basis, and MP2 in a quadruple-zeta one, in the DFT code (8 atoms): 17 s on 8 vCPUs (AMD EPYC).", "CCSD(T) in a triple-zeta basis, and MP2 in a quadruple-zeta one, in the DFT code, 2 runs (4 atoms): 3 to 5 s each on 4 vCPUs (AMD EPYC).", "PBE0-D3(BJ) single points of the two unrelaxed fragments, in the DFT code (4 atoms): 6 s on 4 vCPUs (AMD EPYC)."]}